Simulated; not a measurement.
{"formula": "Ba3Lu2WO9", "space_group": "P-3m1", "property": "relaxed structure and formation energy", "method": {"name": "r²SCAN", "program": "dft", "known_error": "On oxides and halides in our tests, it missed measured formation enthalpies by 0.07 eV per atom and volumes by 1% on average. Its competing phases and elements may have used any of our builds. Put on one zero, their energies agreed within 0.13 meV per atom in nine of ten, but about one magnetic run in fifty ended in another state."}, "notes": ["A learned potential took the relaxation's first steps, and DFT finished it. No distortion of lower symmetry was looked for, except any that an order of spins or orbitals brings, so the crystal may be unstable against one.", "The values with spin–orbit coupling rest on a further run, with no atom moved. All the others leave it out.", "The hull is built from a list of measured and predicted phases of these elements, in the same method. Most of those were relaxed by a learned potential and then loosely by DFT, which in a few left the potential's cell as it was.", "In our tests the cohesive energies of 22 transition metals missed by 0.4 eV per atom on average, and a compound carries its elements' errors in proportion.", "A label such as Ba1 counts that element's sites, in the structure's order.", "The formation energy is relative to bcc Ba, hcp Lu (ferromagnetic in r²SCAN, unlike the real metal; the moments lower that metal by about 25 meV per Lu atom), bcc W and O₂ molecules.", "Our list of phases has no other structure of this formula, so none was compared.", "The gap in r²SCAN is typically 20 to 30% too narrow, by our tests.", "With spin–orbit coupling a gap in r²SCAN is usually too narrow, so it needn't be nearer the real one than the gap without."], "structure": {"cell": {"a": 5.965, "c": 7.3}, "sites": [["Ba", "1a", 0, 0, 0], ["Ba", "2d", "1/3", "2/3", 0.3176], ["Lu", "2d", "1/3", "2/3", 0.8326], ["W", "1b", 0, 0, 0.5], ["O", "3e", 0.5, 0, 0], ["O", "6i", 0.1533, 0.8467, 0.6509]], "relaxed_in": "r²SCAN", "before_relaxation": {"source": "a guess, made by putting other elements into another crystal's structure, and relaxing or resizing it with learned potentials", "space_group": "P-3m1", "cell": {"a": 5.948, "c": 7.282}, "sites": [["Ba", "1a", 0, 0, 0], ["Ba", "2d", "1/3", "2/3", 0.3194], ["Lu", "2d", "1/3", "2/3", 0.8329], ["W", "1b", 0, 0, 0.5], ["O", "3e", 0.5, 0, 0], ["O", "6i", 0.1534, 0.8466, 0.6511]]}}, "values": {"formation_energy_eV_per_atom": -3.29, "energy_above_hull_meV_per_atom": 0, "cohesive_energy_eV_per_atom": 6.51, "band_gap_eV": 2.64, "gap_is_direct": true, "least_direct_gap_eV": 2.64, "density_g_per_cm3": 8.05, "volume_Å3_per_atom": 14.99, "magnetic_order": "none", "formation_energy_with_spin_orbit_eV_per_atom": -3.285, "band_gap_with_spin_orbit_eV": 2.37, "least_direct_gap_with_spin_orbit_eV": 2.37, "dimensions_of_bonding": 3, "is_polar": false, "nearest_neighbours_Å": {"W–O": 1.93, "Lu–O": 2.11, "Ba–O": 2.89}, "neighbours": {"Ba1": "12 O (6 at 2.98 and 6 at 3.00 Å) [BaO₁₂ cuboctahedron]", "Ba2": "12 O (3 at 2.89, 6 at 2.99 and 3 at 3.06 Å) [BaO₁₂ cuboctahedron]", "Lu": "6 O (3 at 2.11 and 3 at 2.28 Å) [LuO₆ octahedron]", "W": "6 O at 1.93 Å [WO₆ octahedron]", "O1": "2 Lu at 2.11 Å (180° apart) and 4 Ba (2 at 2.89 and 2 at 2.98 Å)", "O2": "1 W at 1.93 Å, 1 Lu at 2.28 Å and 4 Ba (2 at 2.99, 1 at 3.00 and 1 at 3.06 Å)"}, "shortest_distances_of_other_pairs_Å": {"Ba–Lu": 3.54, "Ba–W": 3.65}, "lowest_mixture_of_other_formulas": [{"formula": "Ba6Lu2W3O18", "space_group": "R-3m", "share_of_atoms": 0.644, "formation_energy_eV_per_atom": -3.14, "structure_is_from": "the Materials Project"}, {"formula": "Ba3Lu4O9", "space_group": "R3", "share_of_atoms": 0.356, "formation_energy_eV_per_atom": -3.486, "structure_is_from": "the Materials Project"}], "energy_above_that_mixture_meV_per_atom": -27}, "notes_on_the_results": {"notes": ["Through its 12 O, Ba1 shares faces with 6 Ba, 6 Lu and 2 W, and corners with 12 Ba. Through its 12 O, Ba2 shares faces with 6 Ba, 5 Lu and 3 W, and corners with 12 Ba. Through its 6 O, Lu shares faces with 8 Ba, and corners with 3 Lu (Lu–O–Lu 180°) and 3 W. Through its 6 O, W shares faces with 8 Ba, and corners with 6 Lu.", "The relaxed crystal is itself among the listed phases, one built by analogy with a form of Ba₃Lu₂MoO₉.", "No moments survive from a start with parallel spins.", "The band gap is direct, at Γ."]}, "run_times": {"relaxation_and_ground_state": ["The learned potential PET-MAD, first guess at the structure, which DFT may not use (15 atoms): 14 s on 4 vCPUs (AMD EPYC).", "r²SCAN single point, 3 runs (15 atoms): from 9 s (36 k-points) to 28 s (240 k-points) on 4 vCPUs (Intel Xeon), summing to 62 s.", "r²SCAN relaxation (15 atoms, 4×4×4 k-mesh, 6 steps): 19 s on 4 vCPUs (Intel Xeon).", "r²SCAN single point with band energies, 2 runs (15 atoms, 4×4×4 k-mesh): 11 s (bands at 3 k-points) and 27 s (bands at 38 k-points) on 4 vCPUs (Intel Xeon).", "r²SCAN+SOC single point with band energies, 2 runs (15 atoms, 36 k-points): 6 s (bands at 6 k-points) and 18 s (with a search for the band edges over many further k-points) on 16 vCPUs (Intel Xeon).", "Together these used 15 vCPU-minutes."]}}